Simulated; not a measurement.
{"formula": "MgAg2Au9", "space_group": "P4/mmm", "property": "orbital make-up of the electronic states", "method": {"name": "r²SCAN, with Löwdin's projections of the states", "program": "our DFT code", "known_error": "In our tests on 61 crystals, our DFT code and VASP agreed within 0.05 eV on a centre and 1 point on a share nine times in ten, but another choice of orbitals often changes a share by 10 to 60% of itself, and typically moves a centre by 0.1 eV, or by 0.3 for an early metal's d and 0.7 for a metal's p."}, "notes": ["Our DFT code projects the states on free atoms' orbitals, made orthogonal by Löwdin's method, and our own script averages over energy, so counts and shares are approximate.", "A shell's centre is the mean energy of the middle 80% of its filled states, over all its element's atoms, and its marks are the means around their 10% and 90% points. Its count includes its share of the bonds, so a formally empty shell has one too.", "Energies are from the Fermi level, and states are counted down to −12 eV. A shell may have gaps between its marks, so its centre is a mean and needn't be a level. Weight in a distant band can pull a mark far out, and the centre too.", "Densities of states are of both spins, and are converged to about 5%, except beside narrow peaks and in dips. Those at the Fermi level are averaged over about 0.1 eV, so beside a steep edge they take in its tail.", "These states are calculated without spin–orbit coupling, which would split Au 5d."], "caution": "Some of these results are doubtful; see the notes after them.", "structure": {"cell": {"a": 4.118, "c": 12.286}, "sites": [["Mg", "1a", 0, 0, 0], ["Ag", "2g", 0, 0, 0.3337], ["Au", "1c", 0.5, 0.5, 0], ["Au", "2e", 0, 0.5, 0.5], ["Au", "2h", 0.5, 0.5, 0.3325], ["Au", "4i", 0, 0.5, 0.1641]], "relaxed_in": "r²SCAN", "starting_structure": "a calculated one from the Alexandria database"}, "values": {"filled_shells": {"Ag 4d": {"electrons_per_atom": 9.9, "centre_eV": -4.57, "lower_mark_eV": -6.3, "upper_mark_eV": -2.9}, "Au 5d": {"electrons_per_atom": 9.8, "centre_eV": -4.51, "lower_mark_eV": -6.4, "upper_mark_eV": -2.6}}, "states_at_the_fermi_level_per_eV_per_atom": 0.27, "mean_states_per_eV_per_atom_in_ranges_from_the_fermi_level": {"−1.5 to 0 eV": 0.25, "−0.3 to 0 eV": 0.28, "0 to 0.3 eV": 0.28, "0 to 1.5 eV": 0.26}, "shares_at_the_fermi_level_percent": {"Au 5d": 25, "Ag 4d": 2, "the rest": 73}, "states_at_the_fermi_level_per_eV_per_atom_of_its_element": {"Ag 4d": 0.031, "Au 5d": 0.087}}, "ground_state": {"method": "r²SCAN", "program": "our DFT code", "energy_above_hull_meV_per_atom": 1, "magnetic_order": "none"}, "notes_on_the_results": {"notes": ["Within 1.5 eV of the Fermi level the density of states, per eV and atom and averaged over about 0.1 eV, is highest (0.29) at +0.65 eV. Within 1.5 eV of the Fermi level it is lowest (0.19) at −0.60 eV.", "The rest of the states lies in shells that aren't named, such as most elements' outer s, or in no orbital, as between the atoms. At the Fermi level it is so large that the named shells are a poor description. Most metals' empty p shells aren't projected on, so their neighbours' counts and shares take in part of that weight."]}, "run_times": {"this_property": ["Our DFT code, r²SCAN single point with density of states (12 atoms, 243 k-points, 1,536-point k-mesh for the density of states): 24 s on 16 vCPUs (AMD EPYC)."]}}